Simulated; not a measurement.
{"formula": "La2PdO4", "space_group": "Cmce", "property": "orbital make-up of the electronic states", "method": {"name": "r²SCAN, with Löwdin's projections of the states", "program": "our DFT code", "known_error": "In our tests on 61 crystals, our DFT code and VASP agreed within 0.05 eV on a centre and 1 point on a share nine times in ten, but another choice of orbitals often changes a share by 10 to 60% of itself, and typically moves a centre by 0.1 eV, or by 0.3 for an early metal's d and 0.7 for a metal's p."}, "notes": ["Our DFT code projects the states on free atoms' orbitals, made orthogonal by Löwdin's method, and our own script averages over energy, so counts and shares are approximate.", "A shell's centre is the mean energy of the middle 80% of its filled states, over all its element's atoms, and its marks are the means around their 10% and 90% points. Its count includes its share of the bonds, so a formally empty shell has one too.", "What a shell has below the lowest energy that is counted, as in the 2s bands of N, O and F, is left out, so its count can be short.", "Energies are from the valence-band top, and states are counted down to −12 eV. A shell may have gaps between its marks, so its centre is a mean and needn't be a level. Weight in a distant band can pull a mark far out, and the centre too.", "The shares of the highest filled and the lowest empty state are means over any states that are degenerate with them. Those within 0.3 eV can differ, since a flatter band nearby can outweigh that state.", "The rest of the states lies in shells that aren't named, such as most elements' outer s, or in no orbital, as between the atoms. Most metals' empty p shells aren't projected on, so their neighbours' counts and shares take in part of that weight.", "The d shell of La is wide enough to take in part of the neighbours' states, so its weight in the filled states can be too high.", "The f shell of La is empty in the free atom, so its count is mixed in from other states, and its weight in the filled states depends much on the projection."], "caution": "The crystal's structure or ground state is in some doubt; see the notes after the results.", "values": {"filled_shells": {"La 5d": {"electrons_per_atom": 1.2, "centre_eV": -2.44, "lower_mark_eV": -4.1, "upper_mark_eV": -1.2}, "La 4f": {"electrons_per_atom": 0.2, "centre_eV": -1.5, "lower_mark_eV": -2.9, "upper_mark_eV": -0.6}, "Pd 4d": {"electrons_per_atom": 8.6, "centre_eV": -2.3, "lower_mark_eV": -5.0, "upper_mark_eV": -0.4}, "O 2p": {"electrons_per_atom": 4.8, "centre_eV": -2.24, "lower_mark_eV": -4.7, "upper_mark_eV": -0.7}}, "shares_within_0.3_eV_of_the_valence_band_top_percent": {"O 2p": 48, "Pd 4d": 46, "La 5d": 2, "La 4f": 1, "the rest": 2}, "shares_within_0.3_eV_of_the_conduction_band_bottom_percent": {"Pd 4d": 56, "O 2p": 33, "La 5d": 3, "the rest": 8}, "shares_of_the_highest_filled_state_percent": {"O 2p": 49, "Pd 4d": 46, "La 5d": 2, "La 4f": 2, "the rest": 2}, "shares_of_the_lowest_empty_state_percent": {"Pd 4d": 56, "O 2p": 33, "La 5d": 5, "the rest": 7}}, "structure": {"cell": {"a": 12.873, "b": 5.731, "c": 5.729}, "sites": [["La", "8d", 0.3472, 0, 0], ["Pd", "4a", 0, 0, 0], ["O", "8e", 0.25, 0.2426, 0.25], ["O", "8f", 0, 0.2038, 0.7038]], "relaxed_in": "r²SCAN", "starting_structure": "a calculated one from the Alexandria database"}, "ground_state": {"method": "r²SCAN", "program": "our DFT code", "energy_above_hull_meV_per_atom": 24, "magnetic_order": "none"}, "notes_on_the_results": {"notes": ["The remaining notes are on the crystal's structure and ground state.", "In r²SCAN, a gap as narrow as this crystal's is often half the real one, or less."]}, "run_times": {"this_property": ["Our DFT code, r²SCAN single point with density of states (14 atoms, 180 k-points, 1,210-point k-mesh for the density of states): 22 s on 16 vCPUs (AMD EPYC)."]}}